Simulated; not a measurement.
{"film": "amorphous In–Ga–Zn oxide (In:Ga:Zn = 4:2:3)", "defect": "one Cl in place of an O", "series": "Cl atoms in place of O in amorphous In–Ga–Zn oxide (In:Ga:Zn = 4:2:3), from site to site", "method": "Plane-wave PAW DFT in our DFT code, at the one k-point (¼, ¼, ¼) and at the film's own fixed lattice. r²SCAN found the structures, with the middle of a smooth cutoff at 330 eV in the searches and then at 540 eV. HSE06, DD-PBE0 and HISS are single points at those structures, at 510 eV. DD-PBE0 has 1/ε∞ = 0.267 of exact exchange, by the film's calculated ε∞, and HISS is a double range-separated hybrid. An even number of electrons was relaxed without spin, and then tested for a lower magnetic state in r²SCAN, but not in the hybrids. \"HSE06, relaxed\" is no single point, but has each structure converged again in HSE06. At each charge DFT relaxed starting structures about the site. Where a first round of those gave a form of the wanted sort, with an even number of electrons, a learned potential proposed more. The lowest form of that sort was taken, which needn't be the lowest in the cell. Where hops were searched, it then settled, step by step, into any lower minimum that it reaches with its charge kept, either over less than 0.2 eV or, if that minimum is no hop away, by a way no higher than its lowest hop. The film wasn't annealed about it. At +1 it's the ion Cl⁻ at the chosen O's site, or within 2.5 Å of it. At −1, r²SCAN searched for a form that traps two further electrons on metals, of which one lies within 4.2 Å of that site or of the ion. Where there is none, or the level (+1/−1) lies over the conduction edge, it's a shallow donor as far as this search shows, and any such trap is at most metastable. Its starts had the ion at or beside its site, so that form and level are for an ion that has had no time to diffuse away. Parting into a neutral vacancy and a distant ion is often lower, and is estimated apart, where both were calculated. That adds the vacancy's formation energy to that of the added ion that is its cell's lowest in r²SCAN, with no interaction or barrier. Charge 0 wasn't searched, since all three traps of one electron that we tested gave it to the band in a larger cell. A hop moves the defect by over 1.5 Å, or changes which anions are bonded to each other. It keeps its charge all the way, and in r²SCAN has a barrier back of at least 0.15 eV. Ways on which the charge leaves for a band weren't aimed at, and don't count. A move of under 2.5 Å counts only if the ion both loses a metal and gains one. Changing places with an O was hardly searched. A hop may only cross the void that it's in, and leaving that can take several times as much, so the lowest doesn't show how mobile it is. Its hops were aimed at places between the film's atoms. Most leave its own site vacant, though an O may move in. Those by way of a second vacancy, which may be far lower, weren't searched. A hop's barrier is r²SCAN's highest saddle over the start, with no zero-point energy or correction for images. Where it has several, those within 0.1 eV of that one were tested too, and some lower ones, as where its prefactor is large. Its rate adds the waiting time over any of them that lengthens the wait by a quarter or more in some method. An untested one may still be the slowest. A rate is along that one way, and counts no time in any minimum but the start. A hop's end may fall further. A single hop may be undone, so these aren't the activation energies of diffusion. Climbing-image nudged elastic bands (NEBs) ran towards the likeliest neighbouring minima. A saddle was sought at each hump, and any that converged was relaxed down both sides, until saddles, or NEBs with no hump, joined the two ends, or a few rounds had run. The lowest hops found are given, with each sort of end in turn. Rates are from harmonic transition-state theory with quantum modes and no thermal expansion, times Skodje and Truhlar's tunnelling factor for a parabolic barrier. A prefactor is one saddle's rate divided by exp(−barrier/kT), so it includes the zero-point energy, which the barrier leaves out. Every method's rate has r²SCAN's prefactor, in which any other mode within 15 cm⁻¹ of zero counts as 15. The modes are the whole cell's, at the lower cutoff. Structures and charges are r²SCAN's. A way that was still unjoined after a few rounds of NEBs was dropped, unless those put it under every joined hop, in which case more were run. In, Ga and Zn count as bonded to O, F or N within 2.65, 2.35 and 2.5 Å, and to Cl within 0.35 more. Two anions are bonded within 2.1 Å, or 2.3 with Cl. A metal's count of O leaves out an added O₂. Its bond to O is broken or made if it passes that length by 0.15 Å on both sides.", "film's_making": "The film is modelled by 6 cubic, periodic and stoichiometric cells of 168 atoms, with no surface and no hydrogen of their own. A learned potential cooled each from a melt, at 10 K/ps from 1,900 to 700 K, at no pressure. 2 more of this film's cells were dropped for beginning to crystallise. r²SCAN relaxed the cells to zero pressure, though a cube keeps a shear stress of about 1 GPa, and aged them: it put a vacancy (neutral, and +2) or a proton at each O, or a hydride beside each metal atom, relaxed, undid that and relaxed again, and kept any form that was over 0.04 eV lower with no O–O or metal–metal bond. A wider search can still find lower ones. A sputtered or ALD film isn't made so, and its structure may differ.", "known_errors": "At 14 sites of seven such defects in two compositions, r²SCAN's search was repeated with about twice the starts and paths. Two, of F and Cl in an O's place, found lower starts and hadn't ended. Of the others' 14 lowest barriers, eight stayed within 0.05 eV, and six fell, by 3 to 23%, so a lower hop is often missed. Converged again in cells four times as large, in r²SCAN at the lower cutoff, 13 barriers moved by 0.06 eV (root mean square; 4% of their mean), and one of them by about 20%. Another, which moves 26 atoms, didn't converge there. At the same structures, 94 r²SCAN barriers, none of them O₂'s, differed in VASP by 0.05 eV (root mean square; 4% of their mean), and the oxide ion's by 9%. Against the RPA at the same structures, 131 barriers of F, Cl, N₂ and the oxide ion differed by 8% in r²SCAN, 4% in HSE06, 5% in DD-PBE0 and 14% in HISS (root mean squares, over their mean of 1.3 eV). These defects' prefactors weren't tested, and nor was the harmonic approximation.", "lab_check": "We know of no measured barrier or rate that is surely this defect's, so these values are unchecked.", "cell": {"atoms": "In32 Ga16 Zn24 O96", "side_Å": 13.0, "film's_density_g/cm³": 6.04}, "site": "cell 3, site 76 (In3), an O that was chosen at random, apart from its cell's others, though its defect then led to a lower form of the cell", "charges": [{"charge": "+1", "start": {"it_is": "a chloride ion", "its_anions": [{"atom": "Cl", "its_metals_(and_how_many_O_each_has)": "In at 2.46 Å (3 O), In at 2.74 Å (5 O)", "Bader_charge_e": -0.67}]}, "search": "38 relaxations at neighbouring places, 39 NEBs and 24 saddles, some of which may be the same", "hops": [{"hop": "Cl shifts within its site", "its_move_Å": 1.51, "its_metals": {"kept": "In", "lost": "In", "gained": "In2"}, "from_its_site_at_the_start_and_the_end_Å": [1.4, 0.2], "an_O_ends_within_1_Å_of_where_it_was": false, "saddles_on_the_way": 2, "at_the_highest": "a rearrangement on the way", "film's_change": {"furthest_move": "O by 1.87 Å", "move_over_0.5_Å": "8 O, 1 Cl, 3 In and 3 Zn", "bonds_broken": "2 In–O and 4 Zn–O", "bonds_made": "7 In–O and 4 Zn–O"}, "saddle": {"its_unstable_mode_moves_most": "In", "its_anions": [{"atom": "Cl", "its_metals_(and_how_many_O_each_has)": "In at 2.47 Å (5 O), In at 2.65 Å (4 O), In at 2.65 Å (3 O), In at 2.95 Å (5 O)", "Bader_charge_e": -0.66}], "moving_O's_metals": "Ga at 1.83 Å (4 O), Zn at 2.02 Å (4 O), In at 2.10 Å (6 O)", "atoms_within_3.5_Å_of_the_moving_O_xyz": "O 0.00 0.00 0.00; Ga -1.42 0.38 1.09; Zn 1.15 0.83 -1.43; In -0.05 -1.89 -0.92; O -0.08 -2.65 1.10; O 2.74 0.84 -0.29; O 1.05 -0.76 -2.59; O 0.55 2.65 -1.21; O -1.19 -0.42 2.72; O -3.01 -0.25 0.42; In 2.17 1.54 1.51; O -1.73 2.26 1.18; O -2.31 1.62 -1.62; O -1.60 -1.60 -2.52; O 2.23 -2.47 -0.83", "imaginary_wavenumber_cm⁻¹": 49}, "end": {"it_is": "a chloride ion", "its_anions": [{"atom": "Cl", "its_metals_(and_how_many_O_each_has)": "In at 2.44 Å (5 O), In at 2.64 Å (4 O), In at 2.94 Å (5 O)", "Bader_charge_e": -0.65}]}, "end_over_the_start_eV": {"r²SCAN": 0.55, "HSE06": 0.7, "DD-PBE0": 0.73, "HISS": 0.95, "HSE06, relaxed": 0.7}, "barrier_eV": {"r²SCAN": 0.78, "HSE06": 0.87, "DD-PBE0": 0.89, "HISS": 1.06, "HSE06, relaxed": 0.87}, "barrier's_range_across_methods": {"eV": 0.28, "percent_of_their_mean": 31}, "zero-point_change_eV": -0.06, "rates": {"100 °C": {"prefactor_THz": 39.0, "log10_of_the_rate_per_second": {"r²SCAN": 3.0, "HSE06": 1.9, "DD-PBE0": 1.5, "HISS": -0.8, "HSE06, relaxed": 1.8}, "range_in_decades": 3.8}, "250 °C": {"prefactor_THz": 29.0, "log10_of_the_rate_per_second": {"r²SCAN": 5.9, "HSE06": 5.1, "DD-PBE0": 4.9, "HISS": 3.2, "HSE06, relaxed": 5.1}, "range_in_decades": 2.7}, "400 °C": {"prefactor_THz": 26.0, "log10_of_the_rate_per_second": {"r²SCAN": 7.5, "HSE06": 6.9, "DD-PBE0": 6.7, "HISS": 5.5, "HSE06, relaxed": 6.9}, "range_in_decades": 2.1}}, "notes": ["Much of the cell rearranges on the way, so its barrier and prefactor may depend strongly on the cell's size."]}], "barriers_of_the_other_hops_that_were_found,_in_r²SCAN_at_the_lower_cutoff_eV": [1.87, 2.82, 3.83], "notes": ["While its hops were searched, it settled 0.11 eV under the first search's lowest form, in r²SCAN, and they start from there.", "r²SCAN's search also met a minimum 0.19 eV under the start, with the defect 4.4 Å away and 21 of the atoms moved by over 0.5 Å. That may be a gain of the film's own."]}], "note_on_the_runs": "A run of rough relaxations has up to four, with the time of all and the steps of the longest.", "run_times": ["rough r²SCAN relaxations of a search, in our DFT code, 11 runs (168 atoms): 304 to 1,190 s each on 4 vCPUs (AMD EPYC, AMD EPYC 9755, Intel Xeon).", "rough r²SCAN bands, with their saddles and descents, in our DFT code, 39 runs (168 atoms): 133 to 7,553 s each on 4 vCPUs (AMD EPYC, AMD EPYC 9755, Intel Xeon).", "r²SCAN saddle search and single point, in our DFT code (168 atoms): 387 s on 8 vCPUs (AMD EPYC 9755).", "single points in HSE06, DD-PBE0, HISS, with the search for lower states, in our DFT code, 2 runs (168 atoms): 40 to 46 s each on one H100.", "HSE06 saddle search and single point, in our DFT code (168 atoms): 35 s on one H100.", "r²SCAN relaxation and single point, in our DFT code (168 atoms): 335 s on 8 vCPUs (AMD EPYC 9755).", "HSE06 relaxation and single point, in our DFT code (168 atoms): 23 s on one H100.", "the whole cell's rough r²SCAN force constants, by finite differences, in our DFT code, 2 runs (168 atoms): 174 to 180 s each on one H100."]}